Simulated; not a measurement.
{"formula": "Fe3PtN", "space_group": "Pm-3m", "property": "surface energy and work function", "of": {"face": "(1 1 1)", "terminations": ["N, with Fe3Pt at 1.11 Å beneath it as cut", "Fe3Pt, with N at 1.11 Å beneath it as cut"]}, "method": {"name": "r²SCAN on a slab", "program": "dft", "known_error": "In our r²SCAN tests on four faces of Fe and Ni, work functions were 0.25 to 1.0 eV too low, and Fe's mean surface energy matched measurement; other magnets' are untested."}, "notes": ["The slab was started in the crystal's magnetic order, and no other was tried at the face.", "The surface stress is rough: in our test on one face of a metal, it went from 0.8 to 1.9 N/m with the mesh and the thickness.", "The moments are sizes, for each element's outermost atoms, however deep those lie. Each is within a sphere whose radius is about 0.4 of its atom's shortest bond, so a change in that bond at the face changes the value by that alone.", "The cut breaks 23.4 Fe–Fe (2.72 Å), 23.4 Fe–Pt (2.72 Å) and 11.7 Fe–N (1.92 Å) bonds per nm², for the two new faces together.", "The slab's two sides differ, so its energy and stress are their means, and any pair of numbers is in the order of the terminations.", "The slab is bare and stoichiometric. A learned potential (PET-OMat) chose its cut and starting positions, from which r²SCAN relaxed it, with its middle held. A reconstruction may have been missed, and no other thickness was tried.", "The values leave out spin–orbit coupling.", "The remaining notes are on the crystal's structure and ground state.", "r²SCAN can give a metal moments that are too large, or that the real one lacks, and can choose the wrong order."], "structure": {"cell": {"a": 3.847}, "sites": [["Fe", "3c", 0, 0.5, 0.5], ["Pt", "1a", 0, 0, 0], ["N", "1b", 0.5, 0.5, 0.5]], "relaxed_in": "r²SCAN", "starting_structure": "a calculated one from the Materials Project", "slab": {"atoms": 25, "thickness_A": 11.1, "surface_cell": {"a": 5.44, "b": 5.44, "gamma": 60.0}}}, "values": {"mean_surface_energy_J_per_m2": 2.0, "work_function_eV": [5.71, 4.93], "mean_tensile_surface_stress_averaged_over_directions_N_per_m": 2.4, "outer_atoms_move_out_from_slab_middle_A": [{"N": -0.05}, {"Fe": -0.05, "Pt": -0.1}], "moment_within_spheres_of_topmost_atoms_μB": [{"Fe": 2.71, "Pt": 0.45}, {"Fe": 2.94, "Pt": 0.48}], "their_moment_within_spheres_in_the_crystal_μB": [{"Fe": 2.66, "Pt": 0.43}, {"Fe": 2.66, "Pt": 0.43}]}, "ground_state": {"method": "r²SCAN", "program": "dft", "energy_above_hull_meV_per_atom": 0, "magnetic_order": "ferromagnetic"}, "notes_on_the_results": {"notes": ["Another cut of this face gives 1.99 J/m²."]}, "run_times": {"this_property": ["The learned potential PET-OMat, first guess at the structure, which DFT may not use (5 atoms): 7 s on 4 vCPUs (Intel Xeon).", "The learned potential PET-OMat, screening and relaxations of candidate slabs, 3 runs (at most 96 atoms): from 32 s (1 face) to 2.1 min (7 faces) on 16 vCPUs, summing to 3.2 min.", "r²SCAN relaxation in a fixed cell, 5 runs (spin-polarised, cell with vacuum): from 33 s (15 atoms, 100 k-points, 5 steps) to 2.5 min (50 atoms, 28 k-points, 6 steps) on 16 vCPUs (AMD EPYC), summing to 6.4 min.", "r²SCAN single point, 7 runs (spin-polarised): from 23 s (15 atoms, 225 k-points, cell with vacuum) to 2.9 min (50 atoms, 60 k-points, cell with vacuum) on 16 vCPUs (AMD EPYC), summing to 8.8 min.", "r²SCAN single point, 3 runs (5 atoms, spin-polarised): from 24 s (3,825 k-points) to 75 s (3,600 k-points) on 4 vCPUs, summing to 2.2 min.", "Together these used 5.1 vCPU-hours.", "These runs were for 5 cuts of its faces together."]}}